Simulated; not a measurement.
{"formula": "Mg2ZnO3", "space_group": "Cmc2_1", "property": "point defect", "of": {"defect": "Ce on Zn's site"}, "method": {"name": "r²SCAN supercell at one k-point, searched from several starting structures in PBEsol, relaxed in VASP, given its energies by single points in our DFT code, corrected for its size, and set against HSE06's band edges", "program": "VASP 6.6.1 for the supercells' structures, with our DFT code for their energies, our DFT code for the band edges and the permittivity, and pydefect 0.10.1 for the correction", "known_error": "Levels of a 4f shell weren't checked against measurement, but in r²SCAN Eu's lay 1.1 and 2.9 eV nearer the valence band, in two crystals, than an empirical model of spectra puts them; formation energies were 0.5 eV off for Schottky and Frenkel pairs, nearly all in halides, and a like calculation of neutral oxygen vacancies was 0.8 eV off. All those tests but the oxygen vacancies' had VASP's energies for the supercells, and not our DFT code's. The cells weren't relaxed again in our DFT code, which would usually change the energies only slightly. A capture's relaxation and emission peak are more sensitive to that."}, "notes": ["Charges from +2 to −2 were calculated, in a supercell of 72 atoms whose images lie 9.8 Å apart. There, at one mean-value k-point, away from Γ, VASP relaxed 19 defect structures with PBEsol, and then, with r²SCAN, the best at each charge that the defect held. A relaxation stops, often at its first step in the second functional, once it is predicted to gain under 4 meV more in the first or 8 meV in the second, and that gain is counted. One that runs out of steps may have up to 50 meV left. The size correction (after Kumagai and Oba) uses a static permittivity of 6.1 to 7.3 by axis.", "Where Ce has a partly filled d or f shell, its levels are less sure, since r²SCAN misplaces such a shell. Spin–orbit coupling is left out, though it is strong in the f shell of Ce.", "The remaining notes are on the crystal's structure and ground state.", "The gap in r²SCAN is typically 20 to 30% too narrow, by our tests."], "caution": "Some of these results are doubtful; see the notes after them.", "values": {"host_band_gap_eV": 4.3, "stable_charges": [2, 1, 0], "further_charges_may_be_stable": true, "transition_levels": [{"charges": "+2/+1", "above_valence_band_eV": 2.17, "below_conduction_band_eV": 2.12}, {"charges": "+1/0", "above_valence_band_eV": null, "below_conduction_band_eV": null}], "formation_energy_with_fermi_level_at_valence_band_top_eV": {"+2": -3.31, "+1": -1.14, "0": null}, "formation_energy_with_fermi_level_in_mid_gap_eV": 0.99, "growth_for_these_energies": {"favours_the_defect": "most", "chemical_potentials_from_elements_at_0_K_eV": {"Ce": -4.61, "Zn": 0.0}, "in_equilibrium_with": ["the phases into which the crystal would decompose, in its place", "elemental Zn", "solid ZnO from the Materials Project", "solid Ce₁₁O₂₀ from the Materials Project"]}, "unpaired_electrons": {"+2": 0, "+1": 1}, "capture_of_a_carrier": {"charge_before": 1, "captures": "hole", "zero_phonon_line_eV": 2.17, "relaxation_energy_eV": 0.8, "mean_phonon_energy_meV": 62, "huang_rhys_factor": 12.8, "classical_barrier_to_nonradiative_capture_eV": 0.59, "emission_peak_if_radiative_eV": 1.38, "emission_width_at_300_K_eV": 0.57}}, "structure": {"cell": {"a": 9.781, "b": 5.645, "c": 5.131}, "sites": [["Mg", "8b", 0.1663, 0.168, 0], ["Zn", "4a", 0, 0.3324, 0.4979], ["O", "4a", 0, 0.3329, 0.8865], ["O", "8b", 0.1677, 0.1648, 0.3856]], "relaxed_in": "r²SCAN", "starting_structure": "a calculated one from the Alexandria database"}, "ground_state": {"method": "r²SCAN", "program": "our DFT code", "energy_above_hull_meV_per_atom": 72, "magnetic_order": "none"}, "notes_on_the_results": {"notes": ["Those differ slightly, which adds to the error of any difference between the runs, and can by itself fail a check.", "Aligned by the mean electrostatic potential, HSE06's valence-band top lies 0.87 eV below r²SCAN's, and its conduction-band bottom 0.26 eV above r²SCAN's, whose gap is 3.17 eV with the supercell's settings. Unless it is said below, a deep level stays put while those edges move, so its depth changes by that edge's shift.", "The formation energies and levels are from single points in our DFT code with r²SCAN, at the same k-point, on the structures that VASP relaxed: the perfect cell's and the defect's at charges of +2, +1 and 0. The elements' energies are our DFT code's too, as the chemical potentials are. The structures, the spins, the orbitals that decide which states count, the band masses and the relaxation that follows a capture are VASP's. So are r²SCAN's own gap and band edges above, and the energy by which the perfect crystal traps a carrier, which therefore compares only roughly with the energies here.", "The level (+1/0) isn't given: a further electron may well be held like the one before it, but this method can't show how deeply. It isn't known whether the defect can turn negative.", "At a charge of +2, it has 4 O at 2.12 to 2.18 Å, where Zn had 4 O at 1.98 Å. At a charge of +1, with one unpaired electron and 96% of the atoms' spin on one Ce, it has 4 O at 2.20 to 2.27 Å, where Zn had 4 O at 1.98 Å.", "These energies put the crystal 72 meV per atom above its competing phases of other formulas, so it is taken as level with them, which narrows the chemical potentials' range or fixes them.", "At a charge of +1 the defect can capture a hole from the valence-band top, which frees 2.17 eV. The atoms then move, by 1.6 amu^½ Å in mass-weighted distance, and give 0.80 eV to phonons, so the emission peaks at 1.38 eV. Of that relaxation, 0.30 eV is the correction for the cell's size, mostly for the ions' polarisation beyond it. The motion and its forces are only those within the cell. By the forces that set off that motion, the phonons' mean energy is 62 meV, and so the Huang–Rhys factor is 13. That makes the band 0.52 eV wide at half its height in the cold, and 0.57 eV at 300 K. The two states' parabolas cross 0.59 eV up, which is the classical barrier to capture without light. Any error in HSE06's gap passes into these energies. Stiff modes rule the phonons' mean energy, so the Huang–Rhys factor is a lower bound. This isn't the light of a transition within Ce's own d or f shells, which wasn't calculated. The hole is taken from its band's edge, though by this method it first traps itself in this crystal, by 0.38 eV, which would lower the zero-phonon line by as much. In our tests in GaN, this method's emission peaks were 0.15 to 0.9 eV too low.", "These further numbers aren't settled. By r²SCAN's own states, at +2, +1 and 0, (+1/0) lies 0.51 eV inside the conduction band.", "These numbers aren't settled, and are only for information. With the Fermi level at the valence-band top, the formation energy came out at 3.05 eV or less at a charge of 0. A bound isn't a run's energy, but that of the next charge with a weakly bound carrier added.", "O₂ is taken as no richer than at 1000 K and 1 bar, and all else is at 0 K. With the Fermi level less than 1.66 eV above the valence-band top its energy is below zero, so it would form until it had pushed the Fermi level back. No growth is in equilibrium with so unstable a crystal. Its own atoms' chemical potentials are on average 0.07 eV higher than those that are used, and one element's may be many times that, which would shift the formation energies, but not the levels.", "The size correction reaches 1.8 eV, so the energy at a charge of +2 is less sure. Only the nearest neighbours are listed, so longer bonds may be left out. HSE06 often makes so wide a gap too narrow, by a few tenths of an eV or, in the widest, by over 2 eV, so levels may lie further from one edge or both than is given, and one just inside the true gap may be missed. The edges' error also passes into the formation energies of charged states, and of those with a shallow or localised carrier.", "The remaining notes are on the crystal's structure and ground state.", "Another structure of this formula, one from the Materials Project in space group P-3m1, lies 38 meV per atom below the crystal."]}, "run_times": {"this_property": ["Our DFT code, r²SCAN single point (12 atoms, 72 k-points): 8 s on 4 vCPUs (AMD EPYC).", "Our DFT code, HSE06 single point (12 atoms, 36 k-points): 18 s on 16 vCPUs (AMD EPYC).", "Our DFT code, r²SCAN single point with band energies (12 atoms, 150 k-points, bands at 4 k-points): 12 s on 4 vCPUs (AMD EPYC).", "Our DFT code, r²SCAN DFPT Γ-point phonons, permittivity and Born charges with their ground state (12 atoms, 72 k-points, further k-points of its own for the field's response): 24 s on 16 vCPUs (AMD EPYC).", "pydefect, finite-size charge corrections, 17 runs: 2 to 3 s each on 4 vCPUs (AMD EPYC), summing to 43 s.", "Our DFT code, r²SCAN single point, 4 runs (72 atoms, 1 k-point): from 29 s to 6.5 min (spin-polarised, charged cell) on 4 vCPUs (Intel Xeon), summing to 8.6 min.", "Its runs, timed or not, include those on the perfect crystal, and any on an element, but not those behind its hull of competing phases."]}}